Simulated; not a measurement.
{"material": "amorphous Si₀.₈Al₀.₂O₀.₄₂N₀.₉₉ on GaN", "family": "amorphous insulators on GaN and silicon carbide", "design": {"channel": "GaN", "host": "Si", "guest": "Al", "share": 0.2, "nitrogen": 0.7}, "what": "one periodic stack of amorphous Si₀.₈Al₀.₂O₀.₄₂N₀.₉₉ and GaN(0001), with two interfaces", "formula": "Al11Ga120H18N179O25Si44", "method": "Quenched from the melt with the learned potential PET-MAD, and partly relaxed in r²SCAN with the channel's inner planes held. The barriers use this stack's line-up, HSE06 edges for the channel, and dielectric-dependent PBE0 edges for the vibrating glass. The channel is two mirrored halves, whose backs are capped with hydrogen and face each other across a gap.", "check_against_measurements": {"summary": "Barriers for holes were compared with 18 photoemission values from three groups, mostly of simple oxides on GaN. A change of insulator within one group's values was 0.63 eV off, against 1.03 eV for predicting no change, but among the metal oxides alone it was hardly better than predicting no change. Barriers for electrons failed the same check (1.6 eV off, no better than no change), and oxynitrides, the interface's own dipole and the other properties are unchecked.", "properties": {"barrier for holes": {"bar": "missed, with an error in a change of 0.63 eV, where 0.5 was allowed and predicting no change gives 1.03", "least_change_taken_as_resolved": "0.65 eV"}}, "failed": {"barrier for electrons": "an error in a change of 1.63 eV, against a bar of 0.50 and 1.60 for predicting no change"}}, "known_limit": "Against 12 measured cases on GaN and SiC, ten of this method's conduction edges were within about 0.8 eV, as often high as low. MgO's was about 3 eV too low, and that of an oxide of Al and Ti 1.5 eV too high. So a change in the barrier for electrons between insulators was no better than predicting none.", "caveats": ["By our own rule, a cell is partly crystallised if its cations' strongest Bragg peak is over half a perfect crystal's. Glassy ones have 0.15 to 0.4 of it, and some lie between.", "The hybrid's gaps of these glasses can miss those of real films by about 2 eV either way. Silica's is 9.9 eV against a measured 8.9 (Afanas'ev and Stesmans, 2000), and MgO's barriers on GaN are 2.3 eV for holes and 0.1 for electrons, against a measured 1.2 and 2.8 (Supardan and colleagues, 2019)."], "against_photoemission": "This very pair wasn't compared. In the check's Si₃N₄ on GaN, the barrier for holes is 0.53 eV above one group's measured value. Nitrogen moves the valence edge, and this design may miss by another amount.", "quench_ps": 13.8, "partly_crystallised": false, "strongest_bragg_peak_of_the_cations": 0.164, "barriers_ev": {"electrons": 1.504, "holes": 0.842}, "r2scan_gap_at_one_k_point_ev": 1.586, "largest_force_left_ev_angstrom": 0.067, "structure_from_learned_potential": {"lattice_angstrom": [[9.567, 5.524, 0.0], [-9.567, 5.524, 0.0], [0.0, 0.0, 45.639]], "sites_fractional": [["Ga", 0.0109, 0.5061, 0.612], ["Ga", 0.1702, 0.8292, 0.6128], ["Ga", 0.9978, 0.9984, 0.6154], ["Ga", 0.171, 0.3299, 0.6135], ["Ga", 0.3391, 0.6604, 0.6148], ["Ga", 0.3304, 0.1623, 0.6137], ["Ga", 0.5041, 0.5001, 0.6147], ["Ga", 0.6699, 0.8385, 0.6141], ["Ga", 0.5034, 0.0041, 0.6157], ["Ga", 0.6782, 0.339, 0.6203], ["Ga", 0.8402, 0.6679, 0.6157], ["Ga", 0.8416, 0.1748, 0.6132], ["N", 0.1776, 0.6712, 0.5991], ["N", 0.3344, 0.9986, 0.6005], ["N", 0.1659, 0.1597, 0.5994], ["N", 0.3385, 0.4973, 0.5988], ["N", 0.5016, 0.835, 0.6018], ["N", 0.5048, 0.3294, 0.6038], ["N", 0.6726, 0.6706, 0.602], ["N", 0.8349, 0.002, 0.5999], ["N", 0.6697, 0.1703, 0.6019], ["N", 0.8378, 0.5023, 0.6006], ["N", 0.006, 0.8355, 0.6013], ["N", 0.0087, 0.3367, 0.5988], ["Ga", 0.1682, 0.6671, 0.557], ["Ga", 0.3335, 0.9998, 0.5576], ["Ga", 0.1662, 0.1657, 0.5574], ["Ga", 0.3337, 0.4996, 0.5573], ["Ga", 0.4997, 0.8335, 0.5583], ["Ga", 0.5017, 0.3329, 0.5591], ["Ga", 0.6676, 0.6672, 0.5584], ["Ga", 0.8338, 0.0005, 0.5575], ["Ga", 0.667, 0.168, 0.5588], ["Ga", 0.8329, 0.4997, 0.5583], ["Ga", 0.0005, 0.8339, 0.5581], ["Ga", 0.0014, 0.3336, 0.557], ["N", 0.0, 0.5, 0.5438], ["N", 0.1667, 0.8333, 0.5438], ["N", 0.0, 0.0, 0.5438], ["N", 0.1667, 0.3333, 0.5438], ["N", 0.3333, 0.6667, 0.5438], ["N", 0.3333, 0.1667, 0.5438], ["N", 0.5, 0.5, 0.5438], ["N", 0.6667, 0.8333, 0.5438], ["N", 0.5, 0.0, 0.5438], ["N", 0.6667, 0.3333, 0.5438], ["N", 0.8333, 0.6667, 0.5438], ["N", 0.8333, 0.1667, 0.5438], ["Ga", 0.0, 0.5, 0.501], ["Ga", 0.1667, 0.8333, 0.501], ["Ga", 0.0, 0.0, 0.501], ["Ga", 0.1667, 0.3333, 0.501], ["Ga", 0.3333, 0.6667, 0.501], ["Ga", 0.3333, 0.1667, 0.501], ["Ga", 0.5, 0.5, 0.501], ["Ga", 0.6667, 0.8333, 0.501], ["Ga", 0.5, 0.0, 0.501], ["Ga", 0.6667, 0.3333, 0.501], ["Ga", 0.8333, 0.6667, 0.501], ["Ga", 0.8333, 0.1667, 0.501], ["N", 0.1667, 0.6667, 0.4869], ["N", 0.3333, 1.0, 0.4869], ["N", 0.1667, 0.1667, 0.4869], ["N", 0.3333, 0.5, 0.4869], ["N", 0.5, 0.8333, 0.4869], ["N", 0.5, 0.3333, 0.4869], ["N", 0.6667, 0.6667, 0.4869], ["N", 0.8333, 1.0, 0.4869], ["N", 0.6667, 0.1667, 0.4869], ["N", 0.8333, 0.5, 0.4869], ["N", 0.0, 0.8333, 0.4869], ["N", 1.0, 0.3333, 0.4869], ["Ga", 0.1667, 0.6667, 0.4441], ["Ga", 0.3333, 1.0, 0.4441], ["Ga", 0.1667, 0.1667, 0.4441], ["Ga", 0.3333, 0.5, 0.4441], ["Ga", 0.5, 0.8333, 0.4441], ["Ga", 0.5, 0.3333, 0.4441], ["Ga", 0.6667, 0.6667, 0.4441], ["Ga", 0.8333, 1.0, 0.4441], ["Ga", 0.6667, 0.1667, 0.4441], ["Ga", 0.8333, 0.5, 0.4441], ["Ga", 0.0, 0.8333, 0.4441], ["Ga", 1.0, 0.3333, 0.4441], ["N", 0.0, 0.5, 0.43], ["N", 0.1667, 0.8333, 0.43], ["N", 0.0, 0.0, 0.43], ["N", 0.1667, 0.3333, 0.43], ["N", 0.3333, 0.6667, 0.43], ["N", 0.3333, 0.1667, 0.43], ["N", 0.5, 0.5, 0.43], ["N", 0.6667, 0.8333, 0.43], ["N", 0.5, 0.0, 0.43], ["N", 0.6667, 0.3333, 0.43], ["N", 0.8333, 0.6667, 0.43], ["N", 0.8333, 0.1667, 0.43], ["Ga", 0.0, 0.5, 0.3871], ["Ga", 0.1667, 0.8333, 0.3871], ["Ga", 0.0, 0.0, 0.3871], ["Ga", 0.1667, 0.3333, 0.3871], ["Ga", 0.3333, 0.6667, 0.3871], ["Ga", 0.3333, 0.1667, 0.3871], ["Ga", 0.5, 0.5, 0.3871], ["Ga", 0.6667, 0.8333, 0.3871], ["Ga", 0.5, 0.0, 0.3871], ["Ga", 0.6667, 0.3333, 0.3871], ["Ga", 0.8333, 0.6667, 0.3871], ["Ga", 0.8333, 0.1667, 0.3871], ["N", 0.1667, 0.6667, 0.3731], ["N", 0.3333, 1.0, 0.3731], ["N", 0.1667, 0.1667, 0.3731], ["N", 0.3333, 0.5, 0.3731], ["N", 0.5, 0.8333, 0.3731], ["N", 0.5, 0.3333, 0.3731], ["N", 0.6667, 0.6667, 0.3731], ["N", 0.8333, 1.0, 0.3731], ["N", 0.6667, 0.1667, 0.3731], ["N", 0.8333, 0.5, 0.3731], ["N", 0.0, 0.8333, 0.3731], ["N", 1.0, 0.3333, 0.3731], ["H", 0.3333, 1.0, 0.3508], ["H", 0.1667, 0.1667, 0.3508], ["H", 0.3333, 0.5, 0.3508], ["H", 0.5, 0.8333, 0.3508], ["H", 0.6667, 0.6667, 0.3508], ["H", 0.6667, 0.1667, 0.3508], ["H", 0.8333, 0.5, 0.3508], ["H", 0.0, 0.8333, 0.3508], ["H", 1.0, 0.3333, 0.3508], ["Ga", 0.9913, 0.4936, 0.9969], ["Ga", 0.1647, 0.8251, 0.997], ["Ga", 0.9931, 0.9902, 0.9968], ["Ga", 0.1593, 0.3333, 0.9989], ["Ga", 0.3312, 0.6625, 0.9978], ["Ga", 0.3219, 0.1683, 0.001], ["Ga", 0.4993, 0.4964, 0.0028], ["Ga", 0.6635, 0.8328, 0.0017], ["Ga", 0.4941, 0.0003, 0.0024], ["Ga", 0.6617, 0.3285, 0.0033], ["Ga", 0.8285, 0.6605, 0.0032], ["Ga", 0.8312, 0.1629, 0.9999], ["N", 0.1614, 0.6589, 0.0124], ["N", 0.3196, 0.9965, 0.0143], ["N", 0.1528, 0.1627, 0.0127], ["N", 0.329, 0.496, 0.0135], ["N", 0.493, 0.8302, 0.0142], ["N", 0.4934, 0.3288, 0.0165], ["N", 0.6668, 0.666, 0.0157], ["N", 0.8334, 0.9966, 0.0143], ["N", 0.6672, 0.1639, 0.0157], ["N", 0.8316, 0.4974, 0.0147], ["N", 0.9982, 0.8269, 0.0129], ["N", 0.9964, 0.3337, 0.0138], ["Ga", 0.1658, 0.6656, 0.0556], ["Ga", 0.3306, 0.9991, 0.0568], ["Ga", 0.1642, 0.1661, 0.0562], ["Ga", 0.332, 0.4996, 0.0566], ["Ga", 0.4985, 0.8324, 0.0569], ["Ga", 0.499, 0.3325, 0.0581], ["Ga", 0.6671, 0.667, 0.058], ["Ga", 0.8344, 0.0001, 0.0566], ["Ga", 0.6675, 0.1661, 0.0576], ["Ga", 0.8343, 0.4997, 0.0574], ["Ga", 0.0012, 0.8337, 0.0563], ["Ga", 0.9997, 0.3339, 0.0564], ["N", 0.0, 0.5, 0.0709], ["N", 0.1667, 0.8333, 0.0709], ["N", 0.0, 0.0, 0.0709], ["N", 0.1667, 0.3333, 0.0709], ["N", 0.3333, 0.6667, 0.0709], ["N", 0.3333, 0.1667, 0.0709], ["N", 0.5, 0.5, 0.0709], ["N", 0.6667, 0.8333, 0.0709], ["N", 0.5, 0.0, 0.0709], ["N", 0.6667, 0.3333, 0.0709], ["N", 0.8333, 0.6667, 0.0709], ["N", 0.8333, 0.1667, 0.0709], ["Ga", 0.0, 0.5, 0.1138], ["Ga", 0.1667, 0.8333, 0.1138], ["Ga", 0.0, 0.0, 0.1138], ["Ga", 0.1667, 0.3333, 0.1138], ["Ga", 0.3333, 0.6667, 0.1138], ["Ga", 0.3333, 0.1667, 0.1138], ["Ga", 0.5, 0.5, 0.1138], ["Ga", 0.6667, 0.8333, 0.1138], ["Ga", 0.5, 0.0, 0.1138], ["Ga", 0.6667, 0.3333, 0.1138], ["Ga", 0.8333, 0.6667, 0.1138], ["Ga", 0.8333, 0.1667, 0.1138], ["N", 0.1667, 0.6667, 0.1278], ["N", 0.3333, 1.0, 0.1278], ["N", 0.1667, 0.1667, 0.1278], ["N", 0.3333, 0.5, 0.1278], ["N", 0.5, 0.8333, 0.1278], ["N", 0.5, 0.3333, 0.1278], ["N", 0.6667, 0.6667, 0.1278], ["N", 0.8333, 1.0, 0.1278], ["N", 0.6667, 0.1667, 0.1278], ["N", 0.8333, 0.5, 0.1278], ["N", 0.0, 0.8333, 0.1278], ["N", 1.0, 0.3333, 0.1278], ["Ga", 0.1667, 0.6667, 0.1707], ["Ga", 0.3333, 1.0, 0.1707], ["Ga", 0.1667, 0.1667, 0.1707], ["Ga", 0.3333, 0.5, 0.1707], ["Ga", 0.5, 0.8333, 0.1707], ["Ga", 0.5, 0.3333, 0.1707], ["Ga", 0.6667, 0.6667, 0.1707], ["Ga", 0.8333, 1.0, 0.1707], ["Ga", 0.6667, 0.1667, 0.1707], ["Ga", 0.8333, 0.5, 0.1707], ["Ga", 0.0, 0.8333, 0.1707], ["Ga", 1.0, 0.3333, 0.1707], ["N", 0.0, 0.5, 0.1847], ["N", 0.1667, 0.8333, 0.1847], ["N", 0.0, 0.0, 0.1847], ["N", 0.1667, 0.3333, 0.1847], ["N", 0.3333, 0.6667, 0.1847], ["N", 0.3333, 0.1667, 0.1847], ["N", 0.5, 0.5, 0.1847], ["N", 0.6667, 0.8333, 0.1847], ["N", 0.5, 0.0, 0.1847], ["N", 0.6667, 0.3333, 0.1847], ["N", 0.8333, 0.6667, 0.1847], ["N", 0.8333, 0.1667, 0.1847], ["Ga", 0.0, 0.5, 0.2276], ["Ga", 0.1667, 0.8333, 0.2276], ["Ga", 0.0, 0.0, 0.2276], ["Ga", 0.1667, 0.3333, 0.2276], ["Ga", 0.3333, 0.6667, 0.2276], ["Ga", 0.3333, 0.1667, 0.2276], ["Ga", 0.5, 0.5, 0.2276], ["Ga", 0.6667, 0.8333, 0.2276], ["Ga", 0.5, 0.0, 0.2276], ["Ga", 0.6667, 0.3333, 0.2276], ["Ga", 0.8333, 0.6667, 0.2276], ["Ga", 0.8333, 0.1667, 0.2276], ["N", 0.1667, 0.6667, 0.2417], ["N", 0.3333, 1.0, 0.2417], ["N", 0.1667, 0.1667, 0.2417], ["N", 0.3333, 0.5, 0.2417], ["N", 0.5, 0.8333, 0.2417], ["N", 0.5, 0.3333, 0.2417], ["N", 0.6667, 0.6667, 0.2417], ["N", 0.8333, 1.0, 0.2417], ["N", 0.6667, 0.1667, 0.2417], ["N", 0.8333, 0.5, 0.2417], ["N", 0.0, 0.8333, 0.2417], ["N", 1.0, 0.3333, 0.2417], ["H", 0.3333, 1.0, 0.264], ["H", 0.1667, 0.1667, 0.264], ["H", 0.3333, 0.5, 0.264], ["H", 0.5, 0.8333, 0.264], ["H", 0.6667, 0.6667, 0.264], ["H", 0.6667, 0.1667, 0.264], ["H", 0.8333, 0.5, 0.264], ["H", 0.0, 0.8333, 0.264], ["H", 1.0, 0.3333, 0.264], ["N", 0.1683, 0.1515, 0.9109], ["N", 0.7782, 0.9969, 0.7025], ["N", 0.0558, 0.208, 0.8], ["N", 0.9657, 0.5686, 0.7515], ["Si", 0.2623, 0.5095, 0.9335], ["N", 0.3236, 0.4603, 0.7036], ["Si", 0.9001, 0.363, 0.6659], ["N", 0.1471, 0.3466, 0.9533], ["N", 0.3444, 0.2239, 0.9601], ["O", 0.8818, 0.7041, 0.6544], ["N", 0.6423, 0.3425, 0.9629], ["O", 0.8234, 0.7204, 0.7623], ["Si", 0.3221, 0.8957, 0.8815], ["Al", 0.2898, 0.302, 0.7893], ["N", 0.3581, 0.8614, 0.9154], ["Si", 0.8035, 0.0241, 0.7393], ["N", 0.8001, 0.1684, 0.752], ["Si", 0.5798, 0.273, 0.8958], ["N", 0.6681, 0.8338, 0.9608], ["N", 0.1902, 0.6182, 0.7076], ["O", 0.8461, 0.6331, 0.9542], ["N", 0.9451, 0.5157, 0.8651], ["N", 0.1318, 0.7707, 0.9539], ["Si", 0.5478, 0.2127, 0.7882], ["Si", 0.7882, 0.454, 0.9443], ["N", 0.3974, 0.6345, 0.7554], ["N", 0.4819, 0.1427, 0.9172], ["Al", 0.7754, 0.8099, 0.8917], ["N", 0.5997, 0.6349, 0.7969], ["N", 0.0949, 0.3789, 0.7407], ["Al", 0.0672, 0.9944, 0.7255], ["Si", 0.3413, 0.4745, 0.6661], ["N", 0.1346, 0.4314, 0.8545], ["Si", 0.0583, 0.4692, 0.8831], ["Si", 0.3253, 0.8086, 0.8211], ["Al", 0.7529, 0.9957, 0.9397], ["N", 0.9706, 0.0531, 0.8547], ["N", 0.7801, 0.5623, 0.7087], ["N", 0.4899, 0.7705, 0.7072], ["N", 0.2498, 0.0091, 0.8739], ["O", 0.4282, 0.5608, 0.8616], ["N", 0.1559, 0.6679, 0.8222], ["N", 0.8295, 0.9152, 0.803], ["Si", 0.1012, 0.1424, 0.8311], ["N", 0.8642, 0.9966, 0.9091], ["Si", 0.6455, 0.8359, 0.6895], ["Si", 0.3709, 0.9927, 0.7398], ["O", 0.3901, 0.8614, 0.7489], ["N", 0.2483, 0.2569, 0.8507], ["Si", 0.9979, 0.6406, 0.8356], ["N", 0.7072, 0.3468, 0.7734], ["N", 0.4335, 0.8962, 0.8547], ["N", 0.4357, 0.7469, 0.8128], ["N", 0.5123, 0.1198, 0.756], ["Al", 0.523, 0.5096, 0.8891], ["Si", 0.9927, 0.7852, 0.9436], ["Si", 0.8401, 0.7109, 0.6873], ["O", 0.4944, 0.511, 0.6545], ["N", 0.0384, 0.5118, 0.6525], ["N", 0.9799, 0.8376, 0.9054], ["N", 0.4804, 0.047, 0.9645], ["Si", 0.2839, 0.4291, 0.8471], ["Si", 0.9678, 0.3096, 0.9436], ["N", 0.6755, 0.5281, 0.8606], ["O", 0.2124, 0.8055, 0.6589], ["Si", 0.9856, 0.0338, 0.7869], ["Si", 0.2324, 0.718, 0.9346], ["Al", 0.7026, 0.5862, 0.8231], ["Si", 0.085, 0.8557, 0.8757], ["Al", 0.8956, 0.1331, 0.8814], ["O", 0.1615, 0.762, 0.8793], ["O", 0.6443, 0.2711, 0.7141], ["O", 0.2588, 0.078, 0.6572], ["Al", 0.5096, 0.7537, 0.8498], ["O", 0.4694, 0.0219, 0.6549], ["N", 0.872, 0.2036, 0.6546], ["N", 0.9992, 0.9373, 0.9562], ["O", 0.5258, 0.5416, 0.964], ["N", 0.3206, 0.6175, 0.6555], ["Al", 0.6112, 0.099, 0.8468], ["N", 0.6346, 0.6673, 0.9109], ["O", 0.636, 0.0137, 0.917], ["O", 0.7626, 0.0778, 0.8508], ["N", 0.8609, 0.1559, 0.9592], ["N", 0.9059, 0.3979, 0.7024], ["N", 0.6616, 0.2614, 0.8662], ["Al", 0.9754, 0.2744, 0.7704], ["Si", 0.1527, 0.1526, 0.6687], ["Si", 0.5019, 0.8066, 0.7446], ["N", 0.7461, 0.3701, 0.6593], ["N", 0.6699, 0.8693, 0.7556], ["O", 0.9926, 0.7825, 0.8467], ["Si", 0.8516, 0.0541, 0.6681], ["O", 0.2839, 0.3022, 0.7526], ["N", 0.317, 0.6528, 0.9561], ["Si", 0.3223, 0.9734, 0.67], ["N", 0.2986, 0.4618, 0.8084], ["Si", 0.2782, 0.1756, 0.8809], ["N", 0.9585, 0.0318, 0.751], ["N", 0.8594, 0.5715, 0.8112], ["Si", 0.8077, 0.9548, 0.8381], ["N", 0.975, 0.8118, 0.7128], ["O", 0.3104, 0.9311, 0.8051], ["O", 0.6914, 0.9078, 0.6547], ["O", 0.9614, 0.3027, 0.9026], ["O", 0.3308, 0.988, 0.7053], ["O", 0.5889, 0.1318, 0.8117], ["N", 0.1179, 0.0263, 0.8061], ["Si", 0.6028, 0.6795, 0.9454], ["Si", 0.4856, 0.2011, 0.9527], ["Si", 0.2627, 0.2841, 0.9367], ["N", 0.988, 0.0304, 0.6567], ["Si", 0.3412, 0.6097, 0.7179], ["O", 0.2305, 0.991, 0.7559], ["Si", 0.497, 0.0044, 0.93], ["O", 0.9707, 0.406, 0.7944], ["N", 0.1667, 0.5643, 0.9116], ["O", 0.446, 0.3053, 0.8864], ["Si", 0.8705, 0.4773, 0.7827], ["Si", 0.2051, 0.3211, 0.7248], ["O", 0.7051, 0.7319, 0.689], ["N", 0.1501, 0.1632, 0.7057], ["Si", 0.6822, 0.2259, 0.7453], ["N", 0.726, 0.4248, 0.909], ["Al", 0.128, 0.4893, 0.8162], ["Si", 0.7683, 0.4472, 0.8712], ["Si", 0.2655, 0.039, 0.7923], ["Si", 0.4325, 0.6165, 0.7916], ["Si", 0.0146, 0.0031, 0.9215], ["Si", 0.8932, 0.6664, 0.7362], ["N", 0.3518, 0.4386, 0.9169], ["N", 0.9338, 0.4391, 0.955], ["N", 0.3943, 0.2112, 0.7971], ["N", 0.6936, 0.8124, 0.8566], ["Si", 0.0399, 0.4906, 0.7257], ["Si", 0.1857, 0.6348, 0.6694], ["Si", 0.7271, 0.7787, 0.7779], ["Si", 0.7543, 0.4079, 0.6957], ["N", 0.2191, 0.3123, 0.6526]]}, "structure_after_r2scan": {"lattice_angstrom": [[9.567, 5.524, 0.0], [-9.567, 5.524, 0.0], [0.0, 0.0, 45.639]], "sites_fractional": [["Ga", 0.011, 0.5077, 0.6121], ["Ga", 0.1704, 0.8309, 0.6129], ["Ga", 0.9983, 0.0005, 0.6154], ["Ga", 0.1717, 0.3317, 0.6134], ["Ga", 0.3388, 0.6621, 0.6147], ["Ga", 0.3307, 0.1638, 0.6137], ["Ga", 0.5044, 0.5019, 0.6147], ["Ga", 0.6704, 0.8403, 0.6141], ["Ga", 0.5037, 0.0059, 0.6156], ["Ga", 0.6786, 0.3404, 0.6203], ["Ga", 0.8405, 0.6695, 0.6159], ["Ga", 0.8419, 0.1763, 0.6132], ["N", 0.1778, 0.6728, 0.5991], ["N", 0.3347, 0.0001, 0.6005], ["N", 0.1664, 0.1615, 0.5994], ["N", 0.3388, 0.4991, 0.5988], ["N", 0.5022, 0.8368, 0.6018], ["N", 0.5053, 0.3313, 0.6037], ["N", 0.6732, 0.6725, 0.6021], ["N", 0.8354, 0.0039, 0.6], ["N", 0.6701, 0.1717, 0.6019], ["N", 0.8381, 0.504, 0.6007], ["N", 0.0062, 0.8372, 0.6013], ["N", 0.0089, 0.3383, 0.5988], ["Ga", 0.1682, 0.6673, 0.557], ["Ga", 0.3335, 0.9999, 0.5576], ["Ga", 0.1663, 0.1658, 0.5574], ["Ga", 0.3337, 0.4997, 0.5573], ["Ga", 0.4999, 0.8338, 0.5584], ["Ga", 0.5017, 0.3331, 0.5591], ["Ga", 0.6678, 0.6676, 0.5585], ["Ga", 0.8339, 0.0008, 0.5576], ["Ga", 0.667, 0.1682, 0.5588], ["Ga", 0.8329, 0.5001, 0.5584], ["Ga", 0.0006, 0.834, 0.5582], ["Ga", 0.0015, 0.3338, 0.5571], ["N", 0.0, 0.5, 0.5438], ["N", 0.1667, 0.8333, 0.5438], ["N", 0.0, 0.0, 0.5438], ["N", 0.1667, 0.3333, 0.5438], ["N", 0.3333, 0.6667, 0.5438], ["N", 0.3333, 0.1667, 0.5438], ["N", 0.5, 0.5, 0.5438], ["N", 0.6667, 0.8333, 0.5438], ["N", 0.5, 0.0, 0.5438], ["N", 0.6667, 0.3333, 0.5438], ["N", 0.8333, 0.6667, 0.5438], ["N", 0.8333, 0.1667, 0.5438], ["Ga", 0.0, 0.5, 0.501], ["Ga", 0.1667, 0.8333, 0.501], ["Ga", 0.0, 0.0, 0.501], ["Ga", 0.1667, 0.3333, 0.501], ["Ga", 0.3333, 0.6667, 0.501], ["Ga", 0.3333, 0.1667, 0.501], ["Ga", 0.5, 0.5, 0.501], ["Ga", 0.6667, 0.8333, 0.501], ["Ga", 0.5, 0.0, 0.501], ["Ga", 0.6667, 0.3333, 0.501], ["Ga", 0.8333, 0.6667, 0.501], ["Ga", 0.8333, 0.1667, 0.501], ["N", 0.1667, 0.6667, 0.4869], ["N", 0.3333, 1.0, 0.4869], ["N", 0.1667, 0.1667, 0.4869], ["N", 0.3333, 0.5, 0.4869], ["N", 0.5, 0.8333, 0.4869], ["N", 0.5, 0.3333, 0.4869], ["N", 0.6667, 0.6667, 0.4869], ["N", 0.8333, 1.0, 0.4869], ["N", 0.6667, 0.1667, 0.4869], ["N", 0.8333, 0.5, 0.4869], ["N", 0.0, 0.8333, 0.4869], ["N", 1.0, 0.3333, 0.4869], ["Ga", 0.1667, 0.6667, 0.4441], ["Ga", 0.3333, 1.0, 0.4441], ["Ga", 0.1667, 0.1667, 0.4441], ["Ga", 0.3333, 0.5, 0.4441], ["Ga", 0.5, 0.8333, 0.4441], ["Ga", 0.5, 0.3333, 0.4441], ["Ga", 0.6667, 0.6667, 0.4441], ["Ga", 0.8333, 1.0, 0.4441], ["Ga", 0.6667, 0.1667, 0.4441], ["Ga", 0.8333, 0.5, 0.4441], ["Ga", 0.0, 0.8333, 0.4441], ["Ga", 1.0, 0.3333, 0.4441], ["N", 0.0, 0.5, 0.43], ["N", 0.1667, 0.8333, 0.43], ["N", 0.0, 0.0, 0.43], ["N", 0.1667, 0.3333, 0.43], ["N", 0.3333, 0.6667, 0.43], ["N", 0.3333, 0.1667, 0.43], ["N", 0.5, 0.5, 0.43], ["N", 0.6667, 0.8333, 0.43], ["N", 0.5, 0.0, 0.43], ["N", 0.6667, 0.3333, 0.43], ["N", 0.8333, 0.6667, 0.43], ["N", 0.8333, 0.1667, 0.43], ["Ga", 0.0, 0.5, 0.3871], ["Ga", 0.1667, 0.8333, 0.3871], ["Ga", 0.0, 0.0, 0.3871], ["Ga", 0.1667, 0.3333, 0.3871], ["Ga", 0.3333, 0.6667, 0.3871], ["Ga", 0.3333, 0.1667, 0.3871], ["Ga", 0.5, 0.5, 0.3871], ["Ga", 0.6667, 0.8333, 0.3871], ["Ga", 0.5, 0.0, 0.3871], ["Ga", 0.6667, 0.3333, 0.3871], ["Ga", 0.8333, 0.6667, 0.3871], ["Ga", 0.8333, 0.1667, 0.3871], ["N", 0.1667, 0.6667, 0.3731], ["N", 0.3333, 1.0, 0.3731], ["N", 0.1667, 0.1667, 0.3731], ["N", 0.3333, 0.5, 0.3731], ["N", 0.5, 0.8333, 0.3731], ["N", 0.5, 0.3333, 0.3731], ["N", 0.6667, 0.6667, 0.3731], ["N", 0.8333, 1.0, 0.3731], ["N", 0.6667, 0.1667, 0.3731], ["N", 0.8333, 0.5, 0.3731], ["N", 0.0, 0.8333, 0.3731], ["N", 1.0, 0.3333, 0.3731], ["H", 0.3333, 1.0, 0.3508], ["H", 0.1667, 0.1667, 0.3508], ["H", 0.3333, 0.5, 0.3508], ["H", 0.5, 0.8333, 0.3508], ["H", 0.6667, 0.6667, 0.3508], ["H", 0.6667, 0.1667, 0.3508], ["H", 0.8333, 0.5, 0.3508], ["H", 0.0, 0.8333, 0.3508], ["H", 1.0, 0.3333, 0.3508], ["Ga", 0.9907, 0.4942, 0.997], ["Ga", 0.1646, 0.8259, 0.9972], ["Ga", 0.9935, 0.9912, 0.9972], ["Ga", 0.1597, 0.335, 0.9989], ["Ga", 0.331, 0.6639, 0.9978], ["Ga", 0.322, 0.1696, 0.0008], ["Ga", 0.4995, 0.4979, 0.0025], ["Ga", 0.6635, 0.834, 0.0014], ["Ga", 0.4941, 0.0019, 0.0024], ["Ga", 0.6616, 0.3297, 0.0032], ["Ga", 0.8285, 0.6616, 0.0029], ["Ga", 0.8319, 0.1639, 0.9998], ["N", 0.1612, 0.6598, 0.0124], ["N", 0.3198, 0.9979, 0.0142], ["N", 0.1533, 0.1645, 0.0127], ["N", 0.3293, 0.4973, 0.0134], ["N", 0.4932, 0.8316, 0.0141], ["N", 0.4935, 0.3302, 0.0163], ["N", 0.667, 0.6673, 0.0155], ["N", 0.8335, 0.9976, 0.0142], ["N", 0.6676, 0.1653, 0.0156], ["N", 0.8314, 0.4984, 0.0146], ["N", 0.9985, 0.8278, 0.013], ["N", 0.9968, 0.3348, 0.0138], ["Ga", 0.1658, 0.6657, 0.0557], ["Ga", 0.3305, 0.9993, 0.0567], ["Ga", 0.1642, 0.1664, 0.0562], ["Ga", 0.332, 0.4998, 0.0565], ["Ga", 0.4985, 0.8326, 0.0568], ["Ga", 0.499, 0.3327, 0.058], ["Ga", 0.6671, 0.6672, 0.0578], ["Ga", 0.8342, 0.0002, 0.0566], ["Ga", 0.6676, 0.1662, 0.0575], ["Ga", 0.8343, 0.4999, 0.0574], ["Ga", 0.0011, 0.8336, 0.0563], ["Ga", 0.9997, 0.334, 0.0564], ["N", 0.0, 0.5, 0.0709], ["N", 0.1667, 0.8333, 0.0709], ["N", 0.0, 0.0, 0.0709], ["N", 0.1667, 0.3333, 0.0709], ["N", 0.3333, 0.6667, 0.0709], ["N", 0.3333, 0.1667, 0.0709], ["N", 0.5, 0.5, 0.0709], ["N", 0.6667, 0.8333, 0.0709], ["N", 0.5, 0.0, 0.0709], ["N", 0.6667, 0.3333, 0.0709], ["N", 0.8333, 0.6667, 0.0709], ["N", 0.8333, 0.1667, 0.0709], ["Ga", 0.0, 0.5, 0.1138], ["Ga", 0.1667, 0.8333, 0.1138], ["Ga", 0.0, 0.0, 0.1138], ["Ga", 0.1667, 0.3333, 0.1138], ["Ga", 0.3333, 0.6667, 0.1138], ["Ga", 0.3333, 0.1667, 0.1138], ["Ga", 0.5, 0.5, 0.1138], ["Ga", 0.6667, 0.8333, 0.1138], ["Ga", 0.5, 0.0, 0.1138], ["Ga", 0.6667, 0.3333, 0.1138], ["Ga", 0.8333, 0.6667, 0.1138], ["Ga", 0.8333, 0.1667, 0.1138], ["N", 0.1667, 0.6667, 0.1278], ["N", 0.3333, 1.0, 0.1278], ["N", 0.1667, 0.1667, 0.1278], ["N", 0.3333, 0.5, 0.1278], ["N", 0.5, 0.8333, 0.1278], ["N", 0.5, 0.3333, 0.1278], ["N", 0.6667, 0.6667, 0.1278], ["N", 0.8333, 1.0, 0.1278], ["N", 0.6667, 0.1667, 0.1278], ["N", 0.8333, 0.5, 0.1278], ["N", 0.0, 0.8333, 0.1278], ["N", 1.0, 0.3333, 0.1278], ["Ga", 0.1667, 0.6667, 0.1707], ["Ga", 0.3333, 1.0, 0.1707], ["Ga", 0.1667, 0.1667, 0.1707], ["Ga", 0.3333, 0.5, 0.1707], ["Ga", 0.5, 0.8333, 0.1707], ["Ga", 0.5, 0.3333, 0.1707], ["Ga", 0.6667, 0.6667, 0.1707], ["Ga", 0.8333, 1.0, 0.1707], ["Ga", 0.6667, 0.1667, 0.1707], ["Ga", 0.8333, 0.5, 0.1707], ["Ga", 0.0, 0.8333, 0.1707], ["Ga", 1.0, 0.3333, 0.1707], ["N", 0.0, 0.5, 0.1847], ["N", 0.1667, 0.8333, 0.1847], ["N", 0.0, 0.0, 0.1847], ["N", 0.1667, 0.3333, 0.1847], ["N", 0.3333, 0.6667, 0.1847], ["N", 0.3333, 0.1667, 0.1847], ["N", 0.5, 0.5, 0.1847], ["N", 0.6667, 0.8333, 0.1847], ["N", 0.5, 0.0, 0.1847], ["N", 0.6667, 0.3333, 0.1847], ["N", 0.8333, 0.6667, 0.1847], ["N", 0.8333, 0.1667, 0.1847], ["Ga", 0.0, 0.5, 0.2276], ["Ga", 0.1667, 0.8333, 0.2276], ["Ga", 0.0, 0.0, 0.2276], ["Ga", 0.1667, 0.3333, 0.2276], ["Ga", 0.3333, 0.6667, 0.2276], ["Ga", 0.3333, 0.1667, 0.2276], ["Ga", 0.5, 0.5, 0.2276], ["Ga", 0.6667, 0.8333, 0.2276], ["Ga", 0.5, 0.0, 0.2276], ["Ga", 0.6667, 0.3333, 0.2276], ["Ga", 0.8333, 0.6667, 0.2276], ["Ga", 0.8333, 0.1667, 0.2276], ["N", 0.1667, 0.6667, 0.2417], ["N", 0.3333, 1.0, 0.2417], ["N", 0.1667, 0.1667, 0.2417], ["N", 0.3333, 0.5, 0.2417], ["N", 0.5, 0.8333, 0.2417], ["N", 0.5, 0.3333, 0.2417], ["N", 0.6667, 0.6667, 0.2417], ["N", 0.8333, 1.0, 0.2417], ["N", 0.6667, 0.1667, 0.2417], ["N", 0.8333, 0.5, 0.2417], ["N", 0.0, 0.8333, 0.2417], ["N", 1.0, 0.3333, 0.2417], ["H", 0.3333, 1.0, 0.264], ["H", 0.1667, 0.1667, 0.264], ["H", 0.3333, 0.5, 0.264], ["H", 0.5, 0.8333, 0.264], ["H", 0.6667, 0.6667, 0.264], ["H", 0.6667, 0.1667, 0.264], ["H", 0.8333, 0.5, 0.264], ["H", 0.0, 0.8333, 0.264], ["H", 1.0, 0.3333, 0.264], ["N", 0.1684, 0.1548, 0.9109], ["N", 0.7791, 0.0007, 0.7025], ["N", 0.063, 0.2116, 0.799], ["N", 0.9659, 0.5718, 0.7515], ["Si", 0.2617, 0.5119, 0.9334], ["N", 0.3233, 0.4643, 0.7033], ["Si", 0.9, 0.366, 0.6661], ["N", 0.1472, 0.3493, 0.9531], ["N", 0.3448, 0.2263, 0.9598], ["O", 0.8829, 0.707, 0.6545], ["N", 0.6428, 0.3448, 0.9627], ["O", 0.8239, 0.7249, 0.7624], ["Si", 0.3224, 0.8998, 0.8814], ["Al", 0.2845, 0.3066, 0.7886], ["N", 0.3594, 0.8638, 0.9151], ["Si", 0.8045, 0.0282, 0.7394], ["N", 0.8008, 0.1722, 0.7524], ["Si", 0.58, 0.2764, 0.8958], ["N", 0.6687, 0.8363, 0.9604], ["N", 0.1901, 0.6217, 0.7073], ["O", 0.8481, 0.6361, 0.9546], ["N", 0.9448, 0.5193, 0.8651], ["N", 0.1329, 0.7743, 0.9539], ["Si", 0.5437, 0.219, 0.7882], ["Si", 0.7887, 0.4568, 0.9442], ["N", 0.3975, 0.6403, 0.7553], ["N", 0.4834, 0.145, 0.9171], ["Al", 0.7746, 0.8146, 0.8916], ["N", 0.5996, 0.6394, 0.7967], ["N", 0.0953, 0.3826, 0.7404], ["Al", 0.0706, 0.9977, 0.7258], ["Si", 0.3414, 0.4777, 0.6659], ["N", 0.1348, 0.4359, 0.8545], ["Si", 0.0582, 0.4733, 0.8829], ["Si", 0.3254, 0.8139, 0.821], ["Al", 0.7531, 0.9985, 0.9395], ["N", 0.9698, 0.0594, 0.8544], ["N", 0.7809, 0.5659, 0.7088], ["N", 0.4916, 0.7734, 0.7069], ["N", 0.2487, 0.0124, 0.8739], ["O", 0.4282, 0.5648, 0.8612], ["N", 0.1559, 0.6738, 0.8223], ["N", 0.8282, 0.9207, 0.8028], ["Si", 0.102, 0.1439, 0.831], ["N", 0.865, 0.0003, 0.9089], ["Si", 0.6474, 0.8395, 0.6895], ["Si", 0.3701, 0.9988, 0.7396], ["O", 0.395, 0.8706, 0.7481], ["N", 0.2483, 0.2605, 0.8507], ["Si", 0.9975, 0.6455, 0.8357], ["N", 0.7071, 0.3508, 0.774], ["N", 0.4331, 0.9019, 0.8544], ["N", 0.4359, 0.7524, 0.8126], ["N", 0.5096, 0.1282, 0.7558], ["Al", 0.5232, 0.5131, 0.8885], ["Si", 0.9936, 0.789, 0.9438], ["Si", 0.8418, 0.7144, 0.6875], ["O", 0.4944, 0.5144, 0.6542], ["N", 0.0384, 0.5145, 0.6525], ["N", 0.9798, 0.8411, 0.9058], ["N", 0.4812, 0.049, 0.9645], ["Si", 0.2834, 0.4327, 0.8469], ["Si", 0.9676, 0.3123, 0.9435], ["N", 0.6735, 0.5292, 0.8599], ["O", 0.2135, 0.8086, 0.6587], ["Si", 0.986, 0.035, 0.7867], ["Si", 0.2332, 0.7213, 0.9344], ["Al", 0.7023, 0.5888, 0.8225], ["Si", 0.0851, 0.8587, 0.8761], ["Al", 0.8946, 0.1366, 0.8811], ["O", 0.1616, 0.7653, 0.8798], ["O", 0.6462, 0.2738, 0.7144], ["O", 0.2586, 0.0803, 0.6569], ["Al", 0.5092, 0.7585, 0.8496], ["O", 0.4695, 0.025, 0.6547], ["N", 0.8721, 0.2065, 0.6546], ["N", 0.0003, 0.9409, 0.9565], ["O", 0.5273, 0.5442, 0.9638], ["N", 0.3203, 0.6201, 0.6553], ["Al", 0.6104, 0.1042, 0.8463], ["N", 0.6345, 0.67, 0.9106], ["O", 0.6364, 0.0161, 0.9168], ["O", 0.7625, 0.0839, 0.8503], ["N", 0.8616, 0.1584, 0.959], ["N", 0.9065, 0.4026, 0.7024], ["N", 0.6617, 0.2652, 0.8663], ["Al", 0.9773, 0.2795, 0.7704], ["Si", 0.1533, 0.1557, 0.6688], ["Si", 0.5027, 0.8113, 0.7442], ["N", 0.7457, 0.3724, 0.6594], ["N", 0.6702, 0.8735, 0.7553], ["O", 0.991, 0.7854, 0.8474], ["Si", 0.8526, 0.0574, 0.6682], ["O", 0.2871, 0.3098, 0.7521], ["N", 0.3168, 0.655, 0.9561], ["Si", 0.3226, 0.9768, 0.6698], ["N", 0.2975, 0.4671, 0.8082], ["Si", 0.2781, 0.1795, 0.8809], ["N", 0.959, 0.0339, 0.7508], ["N", 0.8606, 0.5763, 0.8112], ["Si", 0.807, 0.96, 0.8379], ["N", 0.9762, 0.8148, 0.713], ["O", 0.31, 0.9341, 0.804], ["O", 0.6931, 0.9108, 0.6546], ["O", 0.9613, 0.3058, 0.9024], ["O", 0.3302, 0.9921, 0.7051], ["O", 0.5827, 0.1359, 0.8117], ["N", 0.1137, 0.0225, 0.8065], ["Si", 0.6024, 0.6818, 0.945], ["Si", 0.486, 0.203, 0.9525], ["Si", 0.264, 0.2878, 0.9365], ["N", 0.9889, 0.0337, 0.6566], ["Si", 0.341, 0.6134, 0.7177], ["O", 0.2283, 0.995, 0.7555], ["Si", 0.4977, 0.0065, 0.9299], ["O", 0.9729, 0.411, 0.7945], ["N", 0.1665, 0.5671, 0.9116], ["O", 0.4458, 0.3086, 0.8869], ["Si", 0.8714, 0.4816, 0.7828], ["Si", 0.2059, 0.325, 0.7245], ["O", 0.7066, 0.7354, 0.6889], ["N", 0.1516, 0.1666, 0.7056], ["Si", 0.6816, 0.2297, 0.7459], ["N", 0.7266, 0.4286, 0.9089], ["Al", 0.1303, 0.497, 0.8164], ["Si", 0.7675, 0.4504, 0.871], ["Si", 0.263, 0.0419, 0.7923], ["Si", 0.4328, 0.6219, 0.7914], ["Si", 0.0147, 0.0067, 0.9217], ["Si", 0.8931, 0.6697, 0.7364], ["N", 0.3514, 0.4421, 0.9166], ["N", 0.9338, 0.4416, 0.9548], ["N", 0.3885, 0.2153, 0.797], ["N", 0.6928, 0.8189, 0.8568], ["Si", 0.0405, 0.495, 0.7257], ["Si", 0.1856, 0.6375, 0.6694], ["Si", 0.7268, 0.7832, 0.7777], ["Si", 0.7541, 0.4109, 0.6959], ["N", 0.2195, 0.3151, 0.6525]]}, "definitions": "The barrier for holes is the channel's valence edge less the insulator's, and that for electrons is the insulator's conduction edge less the channel's. By our own rule, the glass's valence edge passes over one filled level for every 20 anions, which in oxides usually puts it 0.2 to 0.7 eV under the highest, and with nitrogen can put it further. Its conduction edge passes over up to as many empty levels that are spread over fewer than ten atoms.", "run_times": ["r²SCAN and HSE06 on the channel's crystal (4 atoms): 11 s on 16 vCPUs (Intel Xeon).", "melt, quench and vibrations of the glass with PET-MAD, 6 runs (130 atoms): 995 to 1,104 s each on 4 vCPUs (Intel Xeon).", "r²SCAN relaxation of the glass in the DFT code, 6 runs (130 atoms): 115 to 200 s each on 16 vCPUs (Intel Xeon).", "levels of the glass in the DFT code, once with HSE06 and twice with dielectric-dependent PBE0, 6 runs (130 atoms): 174 to 273 s each on 16 vCPUs (AMD EPYC, Intel Xeon).", "melt and quench of the insulator on the channel with PET-MAD, 10 runs (307 atoms): 1,317 to 4,318 s each on 16 vCPUs (AMD EPYC).", "r²SCAN relaxation of the stack in the DFT code, 10 runs (397 atoms): 263 to 667 s each on 16 vCPUs (AMD EPYC, Intel Xeon)."]}